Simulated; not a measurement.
{"formula": "NbO2", "space_group": "P4_2/mnm", "property": "surface energy and work function", "of": {"face": "(1 1 0)", "termination": "O, with Nb2O2 at 1.49 Å beneath it as cut"}, "method": {"name": "r²SCAN on a slab", "program": "dft", "known_error": "In our r²SCAN tests, work functions were 0.2 eV too low on average and up to 0.7 (37 faces of 16 crystals), and five elements' mean surface energies within 21% of measurement; compounds' are untested."}, "notes": ["The slab was started in the crystal's magnetic order, and no other was tried at the face.", "The surface stress is rough: in our test on one face of a metal, it went from 0.8 to 1.9 N/m with the mesh and the thickness.", "The cut breaks 9.9 Nb–O (2.01 Å) bonds per nm², for the two new faces together.", "The slab is bare and stoichiometric. A learned potential (PET-OMat) chose its cut and starting positions, from which r²SCAN relaxed it. A reconstruction may have been missed, and no other thickness was tried.", "The remaining notes are on the crystal's structure and ground state.", "A real form can lie above another if it is made at high pressure or temperature. DFT can also misrank two forms, as r²SCAN puts rutile above anatase, and hcp Co above bcc."], "values": {"surface_energy_J_per_m2": 1.1, "work_function_eV": 3.85, "tensile_surface_stress_averaged_over_directions_N_per_m": -2.0, "outer_atoms_move_out_from_slab_middle_A": {"O": -0.17}}, "structure": {"cell": {"a": 4.94, "c": 2.895}, "sites": [["Nb", "2a", 0, 0, 0], ["O", "4f", 0.2873, 0.2873, 0]], "relaxed_in": "r²SCAN", "starting_structure": "a calculated one from the Materials Project", "slab": {"atoms": 18, "thickness_A": 10.5, "surface_cell": {"a": 2.89, "b": 6.99, "gamma": 90.0}}}, "ground_state": {"method": "r²SCAN", "program": "dft", "energy_above_hull_meV_per_atom": 51, "magnetic_order": "none"}, "notes_on_the_results": {"notes": ["The remaining notes are on the crystal's structure and ground state.", "The crystal lies 51 meV per atom above another structure of this formula, one from the Materials Project in space group I4_1/a."]}, "run_times": {"this_property": ["The learned potential PET-OMat, first guess at the structure, which DFT may not use (6 atoms): 8 s on 4 vCPUs (AMD EPYC).", "The learned potential PET-OMat, screening and relaxations of candidate slabs, 3 runs (at most 96 atoms): from 51 s (1 face) to 3.3 min (12 faces) on 16 vCPUs (AMD EPYC), summing to 5.0 min.", "r²SCAN relaxation in a fixed cell, 4 runs (spin-polarised, cell with vacuum): from 33 s (24 atoms, 64 k-points, 5 steps) to 1.9 min (48 atoms, 36 k-points, 7 steps) on 16 vCPUs (AMD EPYC), summing to 4.0 min.", "r²SCAN single point, 12 runs (spin-polarised): from 8 s (6 atoms, 2,783 k-points) to 1.8 min (48 atoms, 64 k-points, cell with vacuum) on 16 vCPUs (AMD EPYC), summing to 5.3 min.", "Together these used 3.9 vCPU-hours.", "These runs were for 4 cuts of its faces together."]}}